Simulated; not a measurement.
{"series": "Capture at the levels of Ga_Si–Mg_Si in α-quartz SiO₂", "what_changes": "the charge", "about": "These values are gathered from the members' own records, and the series may have further members that aren't given here. A pair of members is compared in the methods that have both. The methods disagree on it if two put it in opposite orders, each by more than any stated margin, and it's otherwise too close to tell if one is within that margin. Signs are counted likewise. A percentage is null where the mean size is within the margin. Agreement between methods doesn't show that they're right.", "quantities": [{"quantity": "the level above the valence band, in eV", "methods_and_checks": ["DFT, in supercells of 120 to 224 sites, with the screened hybrid HSE06, r²SCAN with 1/ε∞ of exact exchange (DD-r²SCAN), the middle-range hybrid HISS and plain r²SCAN. Each has its own band edges and its own curves, along the line between the two charges' minima. A small v is a vacancy. HSE06's levels passed their lab check, missing 55 measured ones, mostly in Si, Ge and GaN, by 0.13 eV on average (10% of the gap), while HISS's and r²SCAN's failed it. HSE06's differences within a host missed by 0.14 eV, nearly their own mean size, its only three in oxides were about 0.4 eV too shallow, and no gate oxide or silicon nitride was checked."], "members": [{"member": "(0/-1)", "note": "Its own record has further notes. In Ga_Si–Mg_Si(0), Mg has left its site. In Ga_Si–Mg_Si(0), Ga has left its site.", "HSE06": 2.64, "DD-r²SCAN": 4.24, "HISS": 3.22, "r²SCAN": 1.73}, {"member": "(-1/-2)", "note": "Its own record has further notes.", "HSE06": 3.49, "DD-r²SCAN": 4.83, "HISS": 4.07, "r²SCAN": 2.47}], "agreement": {"margin": 0.03, "all methods": {"on_each_member's_sign": {"disagree": 0}, "on_each_pair's_order": {"disagree": 0}}, "DD-r²SCAN against HSE06": {"on_each_member's_sign": {"disagree": 0}, "on_each_pair's_order": {"disagree": 0}, "mean_difference": 1.47, "mean_absolute_difference_as_percent_of_the_mean_size": 48.0, "mean_absolute_difference_in_changes_between_members_as_percent_of_their_mean_size": 30.6}, "HISS against HSE06": {"on_each_member's_sign": {"disagree": 0}, "on_each_pair's_order": {"disagree": 0}, "mean_difference": 0.58, "mean_absolute_difference_as_percent_of_the_mean_size": 18.9, "mean_absolute_difference_in_changes_between_members_as_percent_of_their_mean_size": 0.0}, "r²SCAN against HSE06": {"on_each_member's_sign": {"disagree": 0}, "on_each_pair's_order": {"disagree": 0}, "mean_difference": -0.965, "mean_absolute_difference_as_percent_of_the_mean_size": 31.5, "mean_absolute_difference_in_changes_between_members_as_percent_of_their_mean_size": 12.9}}}, {"quantity": "the mean of the two charges' relaxation energies, in eV", "methods_and_checks": ["DFT, in supercells of 120 to 224 sites, with the screened hybrid HSE06, r²SCAN with 1/ε∞ of exact exchange (DD-r²SCAN), the middle-range hybrid HISS and plain r²SCAN. Each has its own band edges and its own curves, along the line between the two charges' minima. A small v is a vacancy. These missed their lab check: 20 in HSE06, mostly in GaN, were too large by 0.17 eV on average (53% of their mean), as an offset and not a factor, though changes within a host were good to 28%."], "members": [{"member": "(0/-1)", "note": "Its own record has further notes. In Ga_Si–Mg_Si(0), Mg has left its site. In Ga_Si–Mg_Si(0), Ga has left its site.", "HSE06": 2.53, "DD-r²SCAN": 2.86, "HISS": 2.83, "r²SCAN": 2.15}, {"member": "(-1/-2)", "note": "Its own record has further notes.", "HSE06": 4.03, "DD-r²SCAN": 4.99, "HISS": 4.8, "r²SCAN": 3.25}], "agreement": {"margin": 0.03, "all methods": {"on_each_member's_sign": {"disagree": 0}, "on_each_pair's_order": {"disagree": 0}}, "DD-r²SCAN against HSE06": {"on_each_member's_sign": {"disagree": 0}, "on_each_pair's_order": {"disagree": 0}, "mean_difference": 0.645, "mean_absolute_difference_as_percent_of_the_mean_size": 19.7, "mean_absolute_difference_in_changes_between_members_as_percent_of_their_mean_size": 42.0}, "HISS against HSE06": {"on_each_member's_sign": {"disagree": 0}, "on_each_pair's_order": {"disagree": 0}, "mean_difference": 0.535, "mean_absolute_difference_as_percent_of_the_mean_size": 16.3, "mean_absolute_difference_in_changes_between_members_as_percent_of_their_mean_size": 31.3}, "r²SCAN against HSE06": {"on_each_member's_sign": {"disagree": 0}, "on_each_pair's_order": {"disagree": 0}, "mean_difference": -0.58, "mean_absolute_difference_as_percent_of_the_mean_size": 17.7, "mean_absolute_difference_in_changes_between_members_as_percent_of_their_mean_size": 26.7}}}, {"quantity": "the classical barrier to capturing an electron, in eV, where the level is in the gap and the curves give one under 2.5", "methods_and_checks": ["DFT, in supercells of 120 to 224 sites, with the screened hybrid HSE06, r²SCAN with 1/ε∞ of exact exchange (DD-r²SCAN), the middle-range hybrid HISS and plain r²SCAN. Each has its own band edges and its own curves, along the line between the two charges' minima. A small v is a vacancy. These missed their lab check: half of 16 in HSE06 were 0.12 to 2.3 eV where the measured activation energy is under 0.09, so a high one doesn't show that the real capture is slow."], "members": [{"member": "(0/-1)", "note": "Its own record has further notes. In Ga_Si–Mg_Si(0), Mg has left its site. In Ga_Si–Mg_Si(0), Ga has left its site."}, {"member": "(-1/-2)", "note": "Its own record has further notes.", "HSE06": 0.03, "DD-r²SCAN": 0.0, "HISS": 0.04, "r²SCAN": 0.01}]}, {"quantity": "the classical barrier to capturing a hole, in eV, where the level is in the gap and the curves give one under 2.5", "methods_and_checks": ["DFT, in supercells of 120 to 224 sites, with the screened hybrid HSE06, r²SCAN with 1/ε∞ of exact exchange (DD-r²SCAN), the middle-range hybrid HISS and plain r²SCAN. Each has its own band edges and its own curves, along the line between the two charges' minima. A small v is a vacancy. These missed their lab check: half of 16 in HSE06 were 0.12 to 2.3 eV where the measured activation energy is under 0.09, so a high one doesn't show that the real capture is slow."], "members": [{"member": "(0/-1)", "note": "Its own record has further notes. In Ga_Si–Mg_Si(0), Mg has left its site. In Ga_Si–Mg_Si(0), Ga has left its site. HSE06's is 0.2 to 0.3, by where the extension begins. DD-r²SCAN's, HISS's and r²SCAN's rest on an extended curve. In HSE06 and r²SCAN the carrier moves to other atoms on the way to the valence band, and the curves follow it."}, {"member": "(-1/-2)", "note": "Its own record has further notes.", "HISS": 0.01}]}]}